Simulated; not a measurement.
{"formula": "Ni3Pb2S2", "space_group": "R-3m", "property": "surface energy and work function", "of": {"face": "(0 1 -1 2)", "terminations": ["S, with 2 Ni at 0.17 Å beneath it as cut", "NiPb2, with S at 1.81 Å beneath it as cut"]}, "method": {"name": "r²SCAN on a slab", "program": "dft", "known_error": "In our r²SCAN tests, work functions were 0.2 eV too low on average and up to 0.7 (37 faces of 16 crystals), and five elements' mean surface energies within 21% of measurement; compounds' are untested."}, "notes": ["The slab has no spin, so any moment that Ni would take up at the face is left out.", "The surface stress is rough: in our test on one face of a metal, it went from 0.8 to 1.9 N/m with the mesh and the thickness.", "The cut breaks 12.7 Ni–Pb (2.79 to 2.82 Å), 3.2 Ni–S (2.17 Å) and 3.2 Pb–S (3.10 Å) bonds per nm², besides 9.5 Pb–S (3.36 Å) contacts, for the two new faces together.", "The slab's two sides differ, so its energy and stress are their means, and any pair of numbers is in the order of the terminations.", "The slab is bare and stoichiometric. A learned potential (PET-OMat) chose its cut and starting positions, from which r²SCAN relaxed it, with its middle held. A reconstruction may have been missed, and no other thickness was tried.", "The values leave out spin–orbit coupling."], "caution": "The crystal's structure or ground state is in some doubt; see the notes after the results.", "values": {"mean_surface_energy_J_per_m2": 0.87, "work_function_eV": [5.47, 3.72], "mean_tensile_surface_stress_averaged_over_directions_N_per_m": 1.2, "outer_atoms_move_out_from_slab_middle_A": [{"S": 0.0}, {"Ni": -0.25, "Pb": -0.05}]}, "structure": {"cell": {"a": 5.635, "c": 13.581}, "sites": [["Ni", "9d", 0.5, 0, 0.5], ["Pb", "3a", 0, 0, 0], ["Pb", "3b", 0, 0, 0.5], ["S", "6c", 0, 0, 0.2721]], "relaxed_in": "r²SCAN", "starting_structure": "a measured one from the Crystallography Open Database", "slab": {"atoms": 28, "thickness_A": 15.9, "surface_cell": {"a": 5.57, "b": 5.64, "gamma": 90.0}}}, "ground_state": {"method": "r²SCAN", "program": "dft", "energy_above_hull_meV_per_atom": 4, "magnetic_order": "none"}, "notes_on_the_results": {"notes": ["Another cut of this face gives 0.85 J/m².", "The remaining notes are on the crystal's structure and ground state.", "Learned potentials relaxed some other structures of this formula and put them higher, and DFT didn't calculate them, so one may still be lower."]}, "run_times": {"this_property": ["The learned potential PET-OMat, first guess at the structure, which DFT may not use (7 atoms): 8 s on 4 vCPUs (AMD EPYC).", "The learned potential PET-OMat, screening and relaxations of candidate slabs, 3 runs (at most 112 atoms): from 56 s (1 face) to 5.0 min (12 faces) on 16 vCPUs, summing to 6.9 min.", "r²SCAN relaxation in a fixed cell, 5 runs (cell with vacuum): from 16 s (21 atoms, 49 k-points, 4 steps) to 2.9 min (56 atoms, 28 k-points, 6 steps) on 16 vCPUs (AMD EPYC), summing to 5.6 min.", "r²SCAN single point, 8 runs: from 11 s (21 atoms, 100 k-points, cell with vacuum) to 82 s (56 atoms, 50 k-points, cell with vacuum) on 16 vCPUs (AMD EPYC), summing to 6.5 min.", "r²SCAN single point, 2 runs (7 atoms): 37 s (1,500 k-points) and 77 s (1,700 k-points) on 4 vCPUs (AMD EPYC).", "Together these used 5.2 vCPU-hours.", "These runs were for 5 cuts of its faces together."]}}